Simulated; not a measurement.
{"formula": "Sr3Mg2Cu2P4", "space_group": "P-3m1", "property": "spin–orbit splittings at the band edges", "method": {"name": "r²SCAN with spin–orbit coupling", "program": "dft", "known_error": "In our tests on 11 semiconductors with no atom heavier than tellurium, r²SCAN's split-off energies were typically 5% under the measured ones (in Carrier and Wei, arXiv:cond-mat/0403409), while its gaps are usually too narrow, and its spin splittings have had only one test against measurement (Sakano et al., arXiv:1205.3005)."}, "notes": ["The bands, and so the gap, were made self-consistent with spin–orbit coupling, with no atom moved.", "The crystal has an inversion, which with time reversal keeps every level twofold, so no band's spins are split."], "structure": {"cell": {"a": 4.19, "c": 15.743}, "sites": [["Sr", "1a", 0, 0, 0], ["Sr", "2c", 0, 0, 0.2664], ["Mg", "2d", "1/3", "2/3", 0.4406], ["Cu", "2d", "1/3", "2/3", 0.8665], ["P", "2d", "1/3", "2/3", 0.1332], ["P", "2d", "1/3", "2/3", 0.6093]], "relaxed_in": "r²SCAN", "starting_structure": "a calculated one, made by putting other elements into a structure from the Materials Project or the Crystallography Open Database and relaxing it with the learned potential PET-OMat"}, "values": {"r²SCAN_gap_without_the_coupling_eV": 0.5, "r²SCAN_gap_with_the_coupling_eV": 0.48, "valence_top_at": "Γ", "conduction_bottom_at": "L", "valence_spin_splitting_meV": 0, "valence_spin_splitting_coefficient_α_eV_Å": 0, "conduction_spin_splitting_meV": 0, "conduction_spin_splitting_coefficient_α_eV_Å": 0}, "ground_state": {"method": "r²SCAN", "program": "dft", "energy_above_hull_meV_per_atom": 11, "magnetic_order": "none"}, "notes_on_the_results": {"notes": ["Without the coupling, the conduction edge at L has three levels within 298 meV. With it, the second pair of levels there lies 164 meV higher than the first, and the third 299 meV higher. The closest fit to one threefold level has a split-off energy of 22 meV. That doesn't count as a value, since unrelated levels can fit so small an energy by chance.", "Without the coupling, the valence edge isn't a threefold level that lies clear of the other bands, so it gets no split-off energy.", "The remaining notes are on the crystal's structure and ground state.", "At its size, the gap in r²SCAN is typically 20 to 40% too narrow, by our tests, and can be under half the real one."]}, "run_times": {"this_property": ["r²SCAN+SOC single point with band energies (11 atoms, 98 k-points, with a search for the band edges over many further k-points): 9 s on 16 vCPUs (AMD EPYC)."]}}